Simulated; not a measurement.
{"formula": "Sr2Si", "space_group": "Pnma", "property": "large polarons", "method": {"name": "r²SCAN, by Fröhlich's model and Feynman's solution of it, from the band masses, the Born charges and the vibrations at Γ", "program": "dft", "known_error": "In our tests on six simple semiconductors and halides, the electrons' coupling lay within 20% of the value that follows from measurements in five (listed by Devreese, arXiv:cond-mat/0004497) and was half of it in CuCl (whose measured phonon we took from memory), and holes, edges of d or f bands and compounds of Pb, Bi or Po weren't tested."}, "notes": ["Masses are in electron masses, at the polar phonons' energy from each band edge, and α is the Fröhlich coupling. The model leaves out short-range forces, which can trap a carrier whatever its α."], "caution": "Some of these results are doubtful; see the notes after them.", "values": {"electron_frohlich_coupling": 0.517, "electron_polaron_binding_meV": 13, "electron_polaron_mass_m_e": 0.29, "hole_frohlich_coupling": 0.727, "hole_polaron_binding_meV": 19, "hole_polaron_mass_m_e": 0.5, "mean_longitudinal_polar_phonon_meV": 25}, "structure": {"cell": {"a": 8.132, "b": 5.142, "c": 9.58}, "sites": [["Sr", "4c", 0.0187, 0.25, 0.1739], ["Sr", "4c", 0.1506, 0.25, 0.5785], ["Si", "4c", 0.2532, 0.25, 0.8985]], "relaxed_in": "r²SCAN", "starting_structure": "a measured one from the Crystallography Open Database"}, "ground_state": {"method": "r²SCAN", "program": "dft", "energy_above_hull_meV_per_atom": 0, "magnetic_order": "none"}, "notes_on_the_results": {"notes": ["ε∞ is 12.42 and ε₀ is 25.0, and 1/ε∞ − 1/ε₀, as a mean over directions, is 0.0404. The longitudinal polar modes that screen most lie between 14 and 31 meV.", "Electrons, at Γ: the conductivity mass is 0.26, and α uses ⟨√m⟩² = 0.30. Summed over the polar modes, α is 0.52, and with a mean phonon of 25 meV the length √(ħ/2mω) is 22.5 Å. The polaron is bound by 13.1 meV, and its mass is 0.29. With the band's anisotropy, the coupling adds to the polaron's mass, to first order, as α = 0.63 would in a round band. By direction and band, the masses run from about 0.12 to 0.59 or more, so one mass stands for them only roughly.", "Holes, at Γ: the conductivity mass is 0.41, and α uses ⟨√m⟩² = 0.60. Summed over the polar modes, α is 0.73, and with a mean phonon of 25 meV the length √(ħ/2mω) is 15.9 Å. The polaron is bound by 18.5 meV, and its mass is 0.50. With the band's anisotropy, the coupling adds to the polaron's mass, to first order, as α = 1.11 would in a round band. By direction and band, the masses run from about 0.15 to 2.3 or more, so one mass stands for them only roughly.", "Each band within 0.12 eV of an edge is calculated out to 0.4 Å⁻¹ from it, and interpolated smoothly between the calculated directions. The conductivity mass is from the carriers' mean squared speed in those bands, by Boltzmann's weights. Their kT is set to two fifths of the phonons' energy, so that a parabolic band's current would be carried at that energy.", "For the coupling and the range of masses, a band is taken as a parabola in each direction, which understates α and the polaron's mass where it flattens further out. Where it doesn't reach the phonons' energy, the parabola is fitted where it comes nearest to that, and is rough. In the coupling, a split-off band counts by its Boltzmann factor at 300 K, or is left out if it's over 0.04 eV away and flat in some direction. A polaron's mass is the conductivity mass times the factor that Feynman's whole solution gives for the ellipsoid that best fits its band.", "With so narrow a calculated gap, ε∞ and a light band's mass can be far off, and the polarons' values with them.", "The remaining notes are on the crystal's structure and ground state.", "At its size, the gap in r²SCAN is typically 20 to 40% too narrow, by our tests, and can be under half the real one."]}, "run_times": {"this_property": ["r²SCAN DFPT Γ-point phonons, permittivity and Born charges with their ground state (12 atoms, 108 k-points, 108-point k-mesh for the density and further k-points of its own for the field's response): 5.6 min on 4 vCPUs (Intel Xeon 6975P-C).", "r²SCAN single point with band energies (12 atoms, 60 k-points, bands at 56 k-points): 8 s on 16 vCPUs (AMD EPYC).", "r²SCAN single point with band energies (12 atoms, 60 k-points, bands at 169 k-points): 89 s on 4 vCPUs (Intel Xeon).", "Together these used 30 vCPU-minutes."]}}